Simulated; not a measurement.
{"formula": "Cs4H2ClF", "space_group": "Imma", "property": "spin–orbit splittings at the band edges", "method": {"name": "r²SCAN with spin–orbit coupling", "program": "dft", "known_error": "In our tests on 11 semiconductors with no atom heavier than tellurium, r²SCAN's split-off energies were typically 5% under the measured ones (in Carrier and Wei, arXiv:cond-mat/0403409), while its gaps are usually too narrow, and its spin splittings have had only one test against measurement (Sakano et al., arXiv:1205.3005)."}, "notes": ["The bands, and so the gap, were made self-consistent with spin–orbit coupling, with no atom moved.", "The crystal has an inversion, which with time reversal keeps every level twofold, so no band's spins are split.", "Coordinates of k are in the reciprocal axes of the conventional cell.", "The remaining notes are on the crystal's structure and ground state.", "The gap in r²SCAN+rVV10 is typically 20 to 30% too narrow, by our tests."], "structure": {"cell": {"a": 9.004, "b": 9.05, "c": 12.803}, "sites": [["Cs", "8h", 0, 0.0222, 0.2612], ["Cs", "8i", 0.2374, 0.25, 0.49], ["H", "4a", 0, 0, 0], ["H", "4c", 0.25, 0.25, 0.25], ["Cl", "4d", 0.25, 0.25, 0.75], ["F", "4b", 0, 0, 0.5]], "relaxed_in": "r²SCAN+rVV10", "starting_structure": "a calculated one from the Alexandria database"}, "values": {"r²SCAN_gap_without_the_coupling_eV": 3.63, "r²SCAN_gap_with_the_coupling_eV": 3.63, "valence_top_at": "near k = (0.47, 0, 0.53)", "conduction_bottom_at": "zone-boundary point k = (0, 0.5, 0.5)", "valence_spin_splitting_meV": 0, "valence_spin_splitting_coefficient_α_eV_Å": 0, "conduction_spin_splitting_meV": 0, "conduction_spin_splitting_coefficient_α_eV_Å": 0}, "ground_state": {"method": "r²SCAN+rVV10", "program": "dft", "energy_above_hull_meV_per_atom": 43, "magnetic_order": "none"}, "notes_on_the_results": {"notes": ["Without the coupling, neither edge is a threefold level that lies clear of the other bands, so no split-off energy is given."]}, "run_times": {"this_property": ["r²SCAN single point, 2 runs (16 atoms): 8 s (16 k-points) and 15 s (72 k-points) on 4 vCPUs (Intel Xeon).", "r²SCAN single point with band energies, 2 runs (16 atoms, 16 k-points): 7 s (bands at 47 k-points) and 16 s (bands at 57 k-points) on 16 vCPUs (Intel Xeon).", "r²SCAN single point with band energies (16 atoms, 16 k-points, bands at 11 k-points): 14 s on 4 vCPUs (Intel Xeon).", "r²SCAN+SOC single point with band energies (16 atoms, 16 k-points, with a search for the band edges over many further k-points): 29 s on 16 vCPUs (Intel Xeon).", "Together these used 16 vCPU-minutes."]}}